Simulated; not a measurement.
{"formula": "NaSr3BiO6", "space_group": "R-3c", "property": "band gap under pressure", "method": {"name": "r²SCAN, from cells of slightly less and more volume with the shape and atoms relaxed, at 0 K", "program": "dft", "known_error": "In our tests of r²SCAN on nine mostly stiff crystals without moments, the gap's dE/d ln V was on average 1.0 eV from the measured one and its dE/dP 7 meV per GPa, though a soft crystal's error per GPa can be many times that."}, "notes": ["The slopes leave out spin–orbit coupling, which can change them.", "The remaining notes are on the crystal's structure and ground state.", "The gap in r²SCAN is typically 20 to 30% too narrow, by our tests."], "structure": {"cell": {"a": 9.955, "c": 11.739}, "sites": [["Na", "6a", 0, 0, 0.25], ["Sr", "18e", 0.3501, 0, 0.25], ["Bi", "6b", 0, 0, 0], ["O", "36f", 0.0297, 0.1868, 0.397]], "relaxed_in": "r²SCAN", "starting_structure": "a calculated one from the Materials Project"}, "values": {"gap_slope_with_pressure_meV_per_GPa": 49.6, "gap_slope_with_log_volume_eV": -4.3, "least_direct_gap_slope_with_log_volume_eV": -4.31, "hydrostatic_bulk_modulus_GPa": 86.7}, "ground_state": {"method": "r²SCAN", "program": "dft", "energy_above_hull_meV_per_atom": 0, "band_gap_eV": 2.52, "band_gap_with_spin_orbit_eV": 2.55, "magnetic_order": "none"}, "notes_on_the_results": {"notes": ["With 2% less and more volume (steps of 0.02 in ln V), and the shape and atoms relaxed, the pressure changes by +1.81 and −1.66 GPa, which is a bulk modulus of 86.7 GPa. Each 1% of volume changes a by 0.35% and c by 0.30%.", "The r²SCAN gap changes by +86 meV when squeezed and by −86 meV when stretched, so dE/d ln V is −4.30 eV and dE/dP is 49.6 meV per GPa.", "The least direct gap changes by +86 meV when squeezed and by −86 meV when stretched, so its dE/d ln V is −4.31 eV and its dE/dP is 49.8 meV per GPa."]}, "run_times": {"this_property": ["r²SCAN relaxation in a fixed cell, 5 runs (22 atoms, 128 k-points): from 11 s (2 steps) to 24 s (3 steps) on 16 vCPUs (AMD EPYC), summing to 75 s.", "r²SCAN single point with band energies, 3 runs (22 atoms, 32 k-points, bands at 24 k-points): 17 s each on 4 vCPUs (AMD EPYC), summing to 51 s.", "Together these used 23 vCPU-minutes."]}}